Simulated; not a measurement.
{"formula": "TiCo4Ga5", "space_group": "P4/mmm", "property": "orbital make-up of the electronic states", "method": {"name": "r²SCAN, with Löwdin's projections of the states", "program": "our DFT code", "known_error": "In our tests on 61 crystals, our DFT code and VASP agreed within 0.05 eV on a centre and 1 point on a share nine times in ten, but another choice of orbitals often changes a share by 10 to 60% of itself, and typically moves a centre by 0.1 eV, or by 0.3 for an early metal's d and 0.7 for a metal's p."}, "notes": ["Our DFT code projects the states on free atoms' orbitals, made orthogonal by Löwdin's method, and our own script averages over energy, so counts and shares are approximate.", "A shell's centre is the mean energy of the middle 80% of its filled states, over all its element's atoms, and its marks are the means around their 10% and 90% points. Its count includes its share of the bonds, so a formally empty shell has one too.", "Energies are from the Fermi level, and states are counted down to −12 eV, or −17 for Ti 3d, Ga 4s and Ga 4p. A shell may have gaps between its marks, so its centre is a mean and needn't be a level. Weight in a distant band can pull a mark far out, and the centre too.", "Densities of states are of both spins, and are converged to about 5%, except beside narrow peaks and in dips. Those at the Fermi level are averaged over about 0.1 eV, so beside a steep edge they take in its tail.", "The rest of the states lies in shells that aren't named, such as most elements' outer s, or in no orbital, as between the atoms. Most metals' empty p shells aren't projected on, so their neighbours' counts and shares take in part of that weight.", "The remaining notes are on the crystal's structure and ground state.", "r²SCAN puts the magnetic metals Cr, Fe and Co too low in energy beside many of their compounds, so one that has been made can seem unstable, most of all where that element is among its competing phases.", "r²SCAN can give a metal moments that are too large, or that the real one lacks, and can choose the wrong order."], "caution": "The crystal's structure or ground state is in some doubt; see the notes after the results.", "structure": {"cell": {"a": 2.849, "c": 15.3}, "sites": [["Ti", "1a", 0, 0, 0], ["Co", "2g", 0, 0, 0.2188], ["Co", "2g", 0, 0, 0.4065], ["Ga", "1d", 0.5, 0.5, 0.5], ["Ga", "2h", 0.5, 0.5, 0.1243], ["Ga", "2h", 0.5, 0.5, 0.3122]], "relaxed_in": "r²SCAN", "starting_structure": "a calculated one from the Alexandria database"}, "values": {"filled_shells": {"Ti 3d": {"electrons_per_atom": 3.0, "centre_eV": -1.46, "lower_mark_eV": -4.6, "upper_mark_eV": -0.2}, "Co 3d": {"electrons_per_atom": 8.0, "centre_eV": -1.79, "lower_mark_eV": -3.8, "upper_mark_eV": -0.7}, "Ga 4s": {"electrons_per_atom": 1.0, "centre_eV": -7.59, "lower_mark_eV": -10.6, "upper_mark_eV": -4.1}, "Ga 4p": {"electrons_per_atom": 2.4, "centre_eV": -4.33, "lower_mark_eV": -8.9, "upper_mark_eV": -1.3}}, "states_at_the_fermi_level_per_eV_per_atom": 0.45, "mean_states_per_eV_per_atom_in_ranges_from_the_fermi_level": {"−1.5 to 0 eV": 1.23, "−0.3 to 0 eV": 0.54, "0 to 0.3 eV": 0.33, "0 to 1.5 eV": 0.47}, "shares_at_the_fermi_level_percent": {"Co 3d": 53, "Ti 3d": 25, "Ga 4p": 15, "Ga 4s": 1, "the rest": 6}, "states_at_the_fermi_level_per_eV_per_atom_of_its_element": {"Ti 3d": 1.12, "Co 3d": 0.6, "Ga 4s": 0.013, "Ga 4p": 0.13}}, "ground_state": {"method": "r²SCAN", "program": "our DFT code", "energy_above_hull_meV_per_atom": 80, "magnetic_order": "antiferromagnetic"}, "notes_on_the_results": {"notes": ["Within 1.5 eV of the Fermi level the density of states, per eV and atom and averaged over about 0.1 eV, is highest (1.88) at −1.45 eV. It stays above half of that from −2.03 to −0.53 eV, which reaches beyond those 1.5 eV. Within 1.5 eV of the Fermi level it is lowest (0.30) at +0.25 eV.", "The remaining notes are on the crystal's structure and ground state.", "In its magnetic order, a distortion strains the crystal by up to 1.2%, which is averaged out in the structure that is given."]}, "run_times": {"this_property": ["Our DFT code, r²SCAN single point with density of states (20 atoms, 252 k-points, 1,380-point k-mesh for the density of states, spin-polarised): 3.2 min on 16 vCPUs (AMD EPYC)."]}}